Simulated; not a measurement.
{"formula": "CdIn2Se4", "space_group": "I-42m", "property": "Pockels effect", "method": {"name": "r²SCAN perturbation theory for χ⁽²⁾, the Raman tensors and the Born charges, and r²SCAN+rVV10 finite displacements for the vibrations at Γ, in a clamped cell at 0 K and at low optical frequency", "program": "The DFT code, with our own scripts for combining those by Veithen, Gonze and Ghosez's formula", "known_error": "In our tests on three crystals whose gaps in r²SCAN are under 1.5 eV, CdSe's r was 0.9 times the measured one, GaAs's 1.4 times, and CuCl's had the wrong sign."}, "notes": ["r is in Voigt's notation, with x, y and z along a, b and c. Symmetry gives the entries that aren't listed, and all change sign in the inverted crystal.", "Each largest value is over all polarisations of the light and directions of the field. The field's sense, which isn't given, is the one that makes r positive, and its parts' signs follow that.", "A field E changes the refractive index n by −n³rE/2.", "The remaining notes are on the crystal's structure and ground state.", "The gap in r²SCAN+rVV10 is typically 20 to 30% too narrow, by our tests."], "values": {"largest_r_pm_per_V": 4.69, "largest_n3r_pm_per_V": 83.1, "largest_n3r_over_the_permittivity_along_the_field_pm_per_V": 8.07, "of_the_largest_r": {"light_polarised": "at θ = 55° from z and φ = 45° from x", "field": "at θ = 55° from z and φ = 45° from x", "electrons_part_pm_per_V": 4.05, "ions_part_pm_per_V": 0.63, "clamped_permittivity_along_the_field": 10.3, "vibrations_that_give_most": [{"frequency_cm-1": 195, "part_pm_per_V": -0.77, "kinetic_energy": "57% on Se and 43% on In"}, {"frequency_cm-1": 55, "part_pm_per_V": 0.48, "kinetic_energy": "37% on Se, 35% on Cd and 28% on In"}, {"frequency_cm-1": 79, "part_pm_per_V": 0.45, "kinetic_energy": "60% on Cd and 36% on Se"}]}, "r_pm_per_V": {"r41": 4.06, "r63": 4.05}, "electrons_parts_pm_per_V": {"r41": 3.55, "r63": 3.44}, "ions_parts_pm_per_V": {"r41": 0.52, "r63": 0.61}, "refractive_indices_for_light_polarised": {"across c": 2.62, "along c": 2.582}}, "structure": {"cell": {"a": 5.789, "c": 11.852}, "sites": [["Cd", "2a", 0, 0, 0], ["In", "4d", 0, 0.5, 0.25], ["Se", "8i", 0.2226, 0.2226, 0.3845]], "relaxed_in": "r²SCAN+rVV10", "starting_structure": "a calculated one from the Materials Project"}, "ground_state": {"method": "r²SCAN+rVV10", "program": "dft", "energy_above_hull_meV_per_atom": 0, "magnetic_order": "none"}, "notes_on_the_results": {"notes": ["The electrons' response keeps r²SCAN's own gap, which is about 1.2 eV on its k-mesh, though a mesh can miss the band edges. The cell is clamped, as above its acoustic resonances, so the part that a piezoelectric strain adds is left out.", "The product n³r is largest for about the same light and field as r.", "The ratio of n³r to the clamped permittivity along the field is largest for about the same light and field as r."]}, "run_times": {"this_property": ["r²SCAN DFPT Raman tensors and χ⁽²⁾ with their ground state (7 atoms, 4×4×4 k-mesh, 8×8×8 k-mesh for the density and further k-points of its own for the field's response): 3.7 min on 16 vCPUs (AMD EPYC).", "r²SCAN+rVV10 finite-difference Γ-point phonons with their ground state (7 atoms, 147 k-points): 88 s on 4 vCPUs (AMD EPYC 9R45).", "r²SCAN DFPT permittivity and Born charges with their ground state (7 atoms, 147 k-points, further k-points of its own for the field's response): 3.1 min on 4 vCPUs (Intel Xeon Platinum 8259CL).", "Together these used 78 vCPU-minutes."]}}